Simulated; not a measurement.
{"formula": "Y2FeRuO7", "space_group": "Imma", "property": "relaxed structure and formation energy", "method": {"name": "r²SCAN+U (U = 2.5 eV on Fe)", "program": "dft", "known_error": "On oxides and halides with a U in our tests, it missed measured formation enthalpies by 0.03 eV per atom and volumes by 1% on average. Its competing phases and elements may have used any of our builds. Put on one zero, their energies agreed within 0.13 meV per atom in nine of ten, but about one magnetic run in fifty ended in another state."}, "notes": ["A learned potential took the relaxation's first steps, and DFT finished it. No distortion of lower symmetry was looked for, except any that an order of spins or orbitals brings, so the crystal may be unstable against one.", "The hull is built from a list of measured and predicted phases of these elements, in the same method. Most of those were relaxed by a learned potential and then loosely by DFT, which in a few left the potential's cell as it was.", "The energies of the metals with a U, and of O₂, F₂ and Cl₂, each have a shift that is fitted to measured formation enthalpies.", "A label such as Y1 counts that element's sites, in the structure's order.", "Our list of phases has no other structure of this formula, so none was compared.", "The calculation leaves out spin–orbit coupling, which is strong on Ru, and can change or remove the moments, and with them the order and any gap.", "r²SCAN+U can choose the wrong magnetic order, or give one to a crystal that really has none."], "caution": "Some of these results are doubtful; see the notes after them.", "values": {"formation_energy_eV_per_atom": -2.623, "energy_above_hull_meV_per_atom": 0, "band_gap_eV": 0.0, "states_at_fermi_level_per_eV_per_atom": 0.008, "unenhanced_sommerfeld_coefficient_mJ_per_K2_per_mol_of_atoms": 0.019, "density_g_per_cm3": 5.7, "volume_Å3_per_atom": 11.83, "magnetic_order": "ferrimagnetic", "kind_of_order_is_decided_in_this_method": true, "net_moment_μB_per_formula_unit": 2.0, "dimensions_of_bonding": 3, "is_polar": false, "nearest_neighbours_Å": {"Ru–O": 1.93, "Fe–O": 2.0, "Y–O": 2.18}, "neighbours": {"Y1": "8 O (2 at 2.21, 2 at 2.43 and 4 at 2.49 Å) [distorted YO₈ cube]", "Y2": "8 O (2 at 2.18, 4 at 2.45 and 2 at 2.48 Å, the nearest two 180° apart)", "Fe": "6 O (2 at 2.00 and 4 at 2.02 Å) [FeO₆ octahedron, angles 81 to 99°]", "Ru": "6 O (4 at 1.93 and 2 at 1.98 Å) [RuO₆ octahedron, angles 82 to 98°]", "O1": "4 Y (2 at 2.18 and 2 at 2.21 Å)", "O2": "2 Ru at 1.98 Å (131° apart) and 2 Y at 2.48 Å", "O3": "2 Fe at 2.00 Å (126° apart) and 2 Y at 2.43 Å", "O4": "1 Ru at 1.93 Å, 1 Fe at 2.02 Å (Ru–O–Fe 130°) and 2 Y at 2.45 and 2.49 Å"}, "shortest_distances_of_other_pairs_Å": {"Y–Y": 3.56, "Y–Ru": 3.56, "Fe–Fe": 3.56, "Y–Fe": 3.58, "Fe–Ru": 3.58, "Ru–Ru": 3.6}, "lowest_mixture_of_other_formulas": [{"formula": "YRuO4", "space_group": "P2_1/c", "share_of_atoms": 0.436, "formation_energy_eV_per_atom": -2.4, "structure_is_from": "Alexandria"}, {"formula": "Y3Fe5O12", "space_group": "Ia-3d", "share_of_atoms": 0.364, "formation_energy_eV_per_atom": -2.583, "structure_is_from": "the Materials Project"}, {"formula": "Y3RuO7", "space_group": "Cmcm", "share_of_atoms": 0.2, "formation_energy_eV_per_atom": -3.139, "structure_is_by_analogy": true}], "energy_above_that_mixture_meV_per_atom": -9}, "structure": {"cell": {"a": 7.118, "b": 7.208, "c": 10.143}, "sites": [["Y", "4a", 0, 0, 0], ["Y", "4c", 0.25, 0.25, 0.25], ["Fe", "4d", 0.25, 0.25, 0.75], ["Ru", "4b", 0, 0, 0.5], ["O", "4e", 0, 0.25, 0.1264], ["O", "4e", 0, 0.25, 0.4199], ["O", "4e", 0, 0.25, 0.84], ["O", "16j", 0.2019, 0.0368, 0.625]], "relaxed_in": "r²SCAN+U (U = 2.5 eV on Fe)", "before_relaxation": {"source": "a guess, made by putting other elements into another crystal's structure, and relaxing or resizing it with learned potentials", "space_group": "Imma", "cell": {"a": 7.11, "b": 7.207, "c": 10.136}, "sites": [["Y", "4a", 0, 0, 0], ["Y", "4c", 0.25, 0.25, 0.25], ["Fe", "4d", 0.25, 0.25, 0.75], ["Ru", "4b", 0, 0, 0.5], ["O", "4e", 0, 0.25, 0.1248], ["O", "4e", 0, 0.25, 0.4184], ["O", "4e", 0, 0.25, 0.8303], ["O", "16j", 0.2054, 0.039, 0.625]]}}, "notes_on_the_results": {"notes": ["The states at the Fermi level are averaged over about 0.1 eV. The mesh of k-points doesn't resolve so few, so they and the Sommerfeld coefficient are only rough.", "Through its 8 O, Y1 shares edges with 6 Y, 4 Fe and 2 Ru. Through its 8 O, Y2 shares edges with 6 Y, 2 Fe and 4 Ru. Through its 6 O, Fe shares edges with 6 Y, and corners with 2 Fe (Fe–O–Fe 126°) and 4 Ru. Through its 6 O, Ru shares edges with 6 Y, and corners with 4 Fe and 2 Ru (Ru–O–Ru 131°).", "The formation energy is relative to hcp Y (ferromagnetic in r²SCAN, unlike the real metal; the moments lower that metal by about 40 meV per Y atom), Fe's fitted energy, hcp Ru and O₂'s fitted energy.", "The relaxed crystal is itself among the listed phases, one built by analogy with a form of Y₂FeSbO₇.", "Occupations of the d shells' natural orbitals, out of 1 for each spin, with U = 2.5 eV on Fe: Fe, majority 1.00 × 3, 0.98, 0.97 and minority 0.29, 0.26, 0.09 × 2, 0.06.", "The electrons with a U may settle in several states, and this is the lowest that a search found in this cell.", "Any gap is under 0.05 eV, as the valence and conduction bands touch or nearly do.", "The crystal comes out as a metal with its U, which suits insulators: a U favours moments, and an order of charges or orbitals that would open a gap can be missed."]}, "run_times": {"relaxation_and_ground_state": ["The learned potential PET-OMat, first guess at the structure, which DFT may not use (22 atoms): 8 s on 4 vCPUs (AMD EPYC).", "r²SCAN+U single point, 6 runs (22 atoms): from 14 s (3×3×3 k-mesh, spin-polarised, light settings) to 27 s (48 k-points, spin-polarised) on 4 vCPUs (AMD EPYC), summing to 2.1 min.", "r²SCAN+U single point, 14 runs (spin-polarised): from 12 s (22 atoms, 5×5×5 k-mesh, light settings) to 58 s (44 atoms, 64 k-points, light settings) on 16 vCPUs (AMD EPYC), summing to 7.9 min.", "r²SCAN+U search for the lowest filling of the orbitals, 2 runs (22 atoms, 2×2×2 k-mesh, spin-polarised, light settings): 18 to 31 s each on 4 vCPUs (AMD EPYC).", "r²SCAN+U relaxation, 4 runs (spin-polarised): from 22 s (22 atoms, 72 k-points, 5 steps) to 76 s (44 atoms, 36 k-points, 7 steps) on 16 vCPUs (AMD EPYC), summing to 3.2 min.", "r²SCAN+U single point with band energies, 4 runs (22 atoms, 7×7×7 k-mesh, spin-polarised): from 23 s (bands at 17 k-points) to 61 s (bands at 153 k-points) on 16 vCPUs (AMD EPYC), summing to 2.4 min.", "Together these used 3.8 vCPU-hours."]}}